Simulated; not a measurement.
{"formula": "K6CdBr8", "space_group": "Fm-3m", "property": "band gap", "method": {"name": "HSE06, without phonons or spin–orbit coupling, but for the values that name the coupling", "program": "dft"}, "structure": {"cell": {"a": 12.948}, "sites": [["K", "24d", 0, 0.25, 0.25], ["Cd", "4a", 0, 0, 0], ["Br", "8c", 0.25, 0.25, 0.25], ["Br", "24e", 0.2177, 0, 0]], "relaxed_in": "r²SCAN+rVV10", "starting_structure": "a calculated one, made by putting other elements into a structure from the Materials Project or the Crystallography Open Database and relaxing it with the learned potential PET-OMat"}, "values": {"band_gap_eV": 4.66, "gap_type": "indirect, but nearly direct", "valence_top_at": "X", "conduction_bottom_at": "Γ", "least_direct_gap_eV": 4.68, "least_direct_gap_at": "Γ", "band_gap_with_spin_orbit_eV": 4.6}, "ground_state": {"method": "r²SCAN+rVV10", "program": "dft", "energy_above_hull_meV_per_atom": 18, "band_gap_eV": 3.99, "magnetic_order": "none"}, "notes_on_the_results": {"notes": ["The gap with spin–orbit coupling is HSE06's, less the 0.06 eV that the coupling takes from the gap in r²SCAN on this structure."], "on_the_method": {"known_error": "In our tests on ten ionic halides to which it gave 4 to 6 eV, HSE06 was 1.1 to 2.6 eV narrower than the measured band gap."}}, "run_times": {"this_property": ["HSE06 single point with band energies (15 atoms, 2×2×2 k-mesh, bands at 1 k-point): 8 s on 16 vCPUs (AMD EPYC).", "r²SCAN single point, 2 runs (15 atoms): 7 s (4×4×4 k-mesh) and 9 s (16 k-points) on 4 vCPUs (Intel Xeon).", "r²SCAN single point with band energies, 2 runs (15 atoms, 16 k-points): 7 s (bands at 11 k-points) and 13 s (bands at 22 k-points) on 4 vCPUs (Intel Xeon 6975P-C).", "r²SCAN+SOC single point with band energies (15 atoms, 16 k-points, with a search for the band edges over many further k-points): 8 s on 16 vCPUs (Intel Xeon).", "Together these used 6.7 vCPU-minutes.", "Of these, the runs added for a study of the band edges with spin–orbit coupling (methods run: r²SCAN, r²SCAN+SOC) used 4.5 vCPU-minutes.", "A calculation may also rest on runs that weren't added for it."]}}